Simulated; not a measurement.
{"formula": "Ca2Cu2ThS5", "space_group": "C2/m", "property": "spin–orbit splittings at the band edges", "method": {"name": "r²SCAN with spin–orbit coupling", "program": "dft", "known_error": "In our tests on 11 semiconductors with no atom heavier than tellurium, r²SCAN's split-off energies were typically 5% under the measured ones (in Carrier and Wei, arXiv:cond-mat/0403409), while its gaps are usually too narrow, and its spin splittings have had only one test against measurement (Sakano et al., arXiv:1205.3005)."}, "notes": ["The bands, and so the gap, were made self-consistent with spin–orbit coupling, with no atom moved.", "The crystal has an inversion, which with time reversal keeps every level twofold, so no band's spins are split.", "Coordinates of k are in the reciprocal axes of the conventional cell.", "The remaining notes are on the crystal's structure and ground state.", "r²SCAN puts Cu's and Ag's filled d levels too high, so such a compound's gap is typically 0.6 to 1.1 eV too narrow, and can close."], "values": {"r²SCAN_gap_without_the_coupling_eV": 1.18, "r²SCAN_gap_with_the_coupling_eV": 1.16, "valence_top_at": "Γ", "conduction_bottom_at": "zone-boundary point k = (1, 0, 0)", "valence_spin_splitting_meV": 0, "valence_spin_splitting_coefficient_α_eV_Å": 0, "conduction_spin_splitting_meV": 0, "conduction_spin_splitting_coefficient_α_eV_Å": 0}, "structure": {"cell": {"a": 12.487, "b": 3.913, "c": 9.412, "beta": 111.92}, "sites": [["Ca", "4i", 0.1589, 0, 0.6692], ["Cu", "4i", 0.4351, 0, 0.7008], ["Th", "2a", 0, 0, 0], ["S", "2d", 0, 0.5, 0.5], ["S", "4i", 0.1669, 0, 0.3003], ["S", "4i", 0.3852, 0, 0.0995]], "relaxed_in": "r²SCAN", "starting_structure": "a guess, made by putting other elements into a structure that a learned potential had relaxed, and scaling its cell"}, "ground_state": {"method": "r²SCAN", "program": "dft", "energy_above_hull_meV_per_atom": 58, "magnetic_order": "none"}, "notes_on_the_results": {"notes": ["Without the coupling, the valence edge at Γ has three levels within 264 meV. With it, the second pair of levels there lies 58 meV lower than the first, and the third 281 meV lower. The closest fit to one threefold level has a split-off energy of 73 meV. That doesn't count as a value, since unrelated levels can fit an energy so far under their spread by chance.", "Without the coupling, the conduction edge isn't a threefold level that lies clear of the other bands, so it gets no split-off energy."]}, "run_times": {"this_property": ["r²SCAN+SOC single point with band energies (10 atoms, 48 k-points, with a search for the band edges over many further k-points): 20 s on 16 vCPUs (Intel Xeon)."]}}